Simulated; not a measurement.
{"formula": "Fe4Pd15Pt", "space_group": "P4/mmm", "property": "magnetic ground state among collinear orders", "method": {"name": "r²SCAN", "program": "dft", "known_error": "On metals of V to Ni other than oxides and halides in our tests, it told rightly whether a magnet has a net moment or is an antiferromagnet in 82 of 96, made strong magnets' net moments 14% too large on average, and gave moments to 13 of 22 that have no magnetic order. Its competing phases and elements may have used any of our builds. Put on one zero, their energies agreed within 0.13 meV per atom in nine of ten, but about one magnetic run in fifty ended in another state."}, "notes": ["The moments are spins alone, and a site's is that within a sphere whose radius is about 0.4 of its atom's shortest bond.", "A label such as Fe1 counts that element's sites, in the structure's order.", "The values with spin–orbit coupling rest on a further run, with no atom moved and the spins started along c. All the others leave it out.", "Moments that are too large can reverse the polarisation's sign, as they do in iron.", "r²SCAN puts the magnetic metals Cr, Fe and Co too low in energy beside many of their compounds, so one that has been made can seem unstable, most of all where that element is among its competing phases.", "In our tests r²SCAN made most magnetic metals' net moments too large, a few by over half. A weak moment can be several times too large, and even a large one may not be real."], "caution": "Some of these results are doubtful; see the notes after them.", "values": {"magnetic_order": "ferromagnetic", "kind_of_order_is_decided_in_this_method": true, "net_moment_μB_per_formula_unit": 18.87, "magnetisation_T": 0.76, "site_moments_μB": {"Fe1": 3.56, "Fe2": 3.56, "Pd1": 0.22, "Pd2": 0.36, "Pd3": 0.37, "Pd4": 0.36, "Pd5": 0.34, "Pd6": 0.36, "Pt": 0.18}, "spin_polarisation_at_fermi_level_percent": -58, "with_spin_orbit": {"sizes_of_spin_moments_μB": {"Fe": 3.57, "Pd": {"from": 0.23, "to": 0.38}, "Pt": 0.19}, "net_spin_moment_μB_per_formula_unit": 19.12}, "without_it_on_the_same_k_points": {"sizes_of_spin_moments_μB": {"Fe": 3.57, "Pd": {"from": 0.25, "to": 0.39}, "Pt": 0.21}, "net_spin_moment_μB_per_formula_unit": 19.31}, "list_of_orders": [{"order": "parallel spins", "energy_meV_per_magnetic_atom": 0}, {"order": "spins opposed in none of the Fe2–Fe2 pairs at 3.85 Å, none of the Fe1–Fe2 pairs at 3.87 Å and all of the Fe1–Fe1 pairs at 7.73 Å", "energy_meV_per_magnetic_atom": 5.9}, {"order": "spins opposed in all of the Fe2–Fe2 pairs at 3.85 Å, none of the Fe1–Fe2 pairs at 3.87 Å and all of the Fe1–Fe1 pairs at 7.73 Å", "energy_meV_per_magnetic_atom": 36}]}, "structure": {"cell": {"a": 3.874, "c": 19.334}, "sites": [["Fe", "2g", 0, 0, 0.2], ["Fe", "2g", 0, 0, 0.4004], ["Pd", "1c", 0.5, 0.5, 0], ["Pd", "2e", 0, 0.5, 0.5], ["Pd", "2h", 0.5, 0.5, 0.2029], ["Pd", "2h", 0.5, 0.5, 0.4007], ["Pd", "4i", 0, 0.5, 0.1048], ["Pd", "4i", 0, 0.5, 0.3017], ["Pt", "1a", 0, 0, 0]], "relaxed_in": "r²SCAN", "starting_structure": "a calculated one from the Alexandria database"}, "ground_state": {"method": "r²SCAN", "program": "dft", "energy_above_hull_meV_per_atom": 21}, "notes_on_the_results": {"notes": ["By their coarse meshes of k-points, the list's energies can be several meV off.", "The polarisation is averaged over about 0.1 eV, and is negative since it favours the minority spin.", "This is the lowest state found from 27 collinear starts. The list's distances and energies, per Fe, are from rougher runs with fewer k-points, on the structure relaxed from parallel spins. With the full k-points, and relaxed only where that promised a gain, the best other state lies 7.7 meV per Fe higher. The list leaves out further states, from +40 up."]}}